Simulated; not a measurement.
{"formula": "CaAl2Si2O8", "space_group": "P-1", "property": "elastic stiffness", "method": {"name": "r²SCAN, from the stresses under strains of about 1% with the atoms relaxed, at 0 K", "program": "dft", "known_error": "In our tests of r²SCAN on semiconductors and insulators without moments, the bulk modulus was typically 6% from the measured one (167 crystals), and the shear modulus 4%, mostly too high (57)."}, "notes": ["The constants are the independent ones, in Voigt's notation, with x along a and y in the plane of a and b.", "The first three moduli are a polycrystal's, as Hill's means of Reuss's and Voigt's bounds, and they give the sound speeds and the Debye temperature. The hydrostatic bulk modulus is a single crystal's, in the limit of zero pressure. The minimum conductivity is Cahill's estimate of what vibrations alone would carry in the same solid fully disordered, at high temperature, and isn't the crystal's.", "An elastically stable crystal can still have unstable vibrations.", "The remaining notes are on the crystal's structure and ground state.", "A crystal with this formula and space group has been made, but this one began from another, predicted structure, and needn't have the same arrangement of atoms.", "The gap in r²SCAN is typically 20 to 30% too narrow, by our tests."], "values": {"bulk_modulus_GPa": 92.8, "shear_modulus_GPa": 41.3, "young_modulus_GPa": 108, "poisson_ratio": 0.31, "elastically_stable": true, "elastic_constants_GPa": {"C11": 182, "C12": 58.6, "C13": 58.0, "C22": 212, "C23": 62.5, "C33": 132, "C44": 45.4, "C55": 32.1, "C66": 30.3, "C14": 10.4, "C15": 15.8, "C16": -2.9, "C24": 4.0, "C25": 7.1, "C26": 6.7, "C34": -7.6, "C35": 17.4, "C36": -6.6, "C45": 3.7, "C46": 0.8, "C56": 2.1}, "density_g_per_cm3": 2.71, "hydrostatic_bulk_modulus_GPa": 87.4, "bulk_modulus_bounds_GPa": [87.4, 98.2], "shear_modulus_bounds_GPa": [38.0, 44.7], "universal_anisotropy_index": 1.0, "bulk_over_shear_modulus": 2.25, "young_moduli_along_x_y_z_GPa": [145, 171, 93.8], "linear_compressibilities_along_x_y_z_per_TPa": [3.41, 2.18, 5.85], "longitudinal_sound_speed_km_per_s": 7.38, "transverse_sound_speed_km_per_s": 3.9, "mean_sound_speed_km_per_s": 4.36, "debye_temperature_K": 551, "minimum_lattice_thermal_conductivity_W_per_m_K": 1.5}, "measured": ["Measured on CaAl2Si2O8 (anorthite, P-1): Poisson's ratio 0.29 (298 K, average over crystal directions).", "Measured on CaAl2Si2O8 (Ca-feldspar, P-1): Poisson's ratio 0.303.", "Measured on CaAl2Si2O8 (Ca-feldspar, P-1): Young's modulus 99 GPa.", "Measured on CaAl2Si2O8 (anorthite P-1): bulk modulus 81 GPa (single crystal, isothermal, K' fixed at 4, Al-Si order parameter 0.82, single-crystal X-ray diffraction).", "Measured on CaAl2Si2O8 (anorthite, P-1): bulk modulus 84.2 GPa (single crystal, 298 K, adiabatic).", "Measured on CaAl2Si2O8 (anorthite, P-1): bulk modulus 80 GPa (single crystal, high-pressure X-ray diffraction).", "Measured on CaAl2Si2O8 (anorthite, P-1): density 2.77 g/cm³ (298 K, approximate).", "Measured on CaAl2Si2O8 (anorthite, P-1): density 2.76 g/cm³ (298 K, X-ray).", "Measured on CaAl2Si2O8 (anorthite, triclinic, P-1): density 2.76 g/cm³.", "Measured on CaAl2Si2O8 (plagioclase, P-1): longitudinal speed of sound 7.29 km/s (polycrystal).", "Measured on CaAl2Si2O8 (anorthite, P-1): longitudinal speed of sound 7.28 km/s (polycrystal, 298 K, hot-isostatic-pressed, ambient pressure, ultrasonic interferometry).", "Measured on CaAl2Si2O8 (Ca-feldspar, P-1): shear modulus 38 GPa.", "Measured on CaAl2Si2O8 (anorthite, P-1): shear modulus 40 GPa (298 K, average over crystal directions).", "Measured on CaAl2Si2O8 (anorthite, P-1): shear modulus 39.9 GPa (298 K, Voigt-Reuss-Hill average).", "Measured on CaAl2Si2O8 (anorthite, P-1): transverse speed of sound 3.8 km/s.", "Measured on CaAl2Si2O8 (Ca-feldspar, P-1): transverse speed of sound 3.75 km/s."], "structure": {"cell": {"a": 7.081, "b": 7.599, "c": 7.709, "alpha": 113.82, "beta": 108.28, "gamma": 99.07}, "sites": [["Ca", "2i", 0.1025, 0.253, 0.3264], ["Al", "2i", 0.2104, 0.846, 0.1696], ["Al", "2i", 0.313, 0.581, 0.8048], ["Si", "2i", 0.2346, 0.1789, 0.8017], ["Si", "2i", 0.371, 0.7998, 0.5603], ["O", "2i", 0.0234, 0.1032, 0.8297], ["O", "2i", 0.1594, 0.7087, 0.9085], ["O", "2i", 0.2055, 0.3121, 0.6802], ["O", "2i", 0.2576, 0.9624, 0.6595], ["O", "2i", 0.2759, 0.5975, 0.5733], ["O", "2i", 0.3099, 0.7372, 0.3204], ["O", "2i", 0.3756, 0.1048, 0.3003], ["O", "2i", 0.4274, 0.3123, 0.0242]], "relaxed_in": "r²SCAN", "starting_structure": "a calculated one from the Alexandria database"}, "ground_state": {"method": "r²SCAN", "program": "dft", "energy_above_hull_meV_per_atom": 19, "magnetic_order": "none"}, "notes_on_the_results": {"notes": ["The remaining notes are on the crystal's structure and ground state.", "Another structure of this formula, one from the Materials Project in space group P-3c1, lies 19 meV per atom below the crystal."]}, "run_times": {"this_property": ["r²SCAN relaxation in a fixed cell for the elastic constants, 13 runs (26 atoms, 4×4×4 k-mesh): from 17 s (3 steps) to 54 s (5 steps) on 16 vCPUs (Intel Xeon), summing to 7.5 min."]}}